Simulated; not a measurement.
{"formula": "SrMg2Sb2", "space_group": "P-3m1", "property": "Mössbauer parameters", "of": {"nucleus": "121Sb"}, "method": {"name": "r²SCAN+rVV10", "program": "dft", "known_error": "In our tests its isomer shifts missed 16 measured ones by 0.5 mm/s on average, and its quadrupole couplings missed 83 measured ones of various elements, three of them Sb's, by 10% in the median."}, "notes": ["The parameters are for atoms at rest. The coupling is eQVzz, for a tabulated quadrupole moment Q of −543 mb (Stone, IAEA, INDC(NDS)-0833, 2021).", "The isomer shift is against InSb, from the density at the nucleus by a straight line that is fitted to measured shifts. In our tests that line put InSb itself at +0.47 mm/s, and not at zero. How well it ranks similar crystals hasn't been tested.", "Spin–orbit coupling is left out, which can move the gradients at and beside Sb. In our tests it moved some heavy elements' by next to nothing, and Bi's in Bi₂Se₃ by over half.", "The remaining notes are on the crystal's structure and ground state.", "The gap in r²SCAN+rVV10 is typically 20 to 30% too narrow, by our tests.", "With spin–orbit coupling a gap in r²SCAN+rVV10 is usually too narrow, so it needn't be nearer the real one than the gap without."], "values": {"sites": {"Sb": {"isomer_shift_mm_per_s": 1.6, "quadrupole_coupling_mm_per_s": -0.08, "Vzz_1e21_V_per_m2": 0.181, "asymmetry": 0, "Vzz_axis": "along c (towards a neighbouring Mg)"}}}, "structure": {"cell": {"a": 4.709, "c": 7.818}, "sites": [["Sr", "1a", 0, 0, 0], ["Mg", "2d", "1/3", "2/3", 0.3723], ["Sb", "2d", "1/3", "2/3", 0.7429]], "relaxed_in": "r²SCAN+rVV10", "starting_structure": "a measured one from the Crystallography Open Database"}, "ground_state": {"method": "r²SCAN+rVV10", "program": "dft", "energy_above_hull_meV_per_atom": 0, "magnetic_order": "none"}, "notes_on_the_results": {"notes": ["By Löwdin's projections, Sb's valence shell holds 1.64 s and 4.66 p electrons, of which the p orbital along the axis of Vzz holds 1.56 electrons, and the two across it 1.55 each on average. These counts move charge from anions to cations, so they compare only between sites with like neighbours, and to about 0.03 electron. So small an imbalance says little about the gradient. In a few test crystals an s electron was worth about −19 mm/s of shift, and a p electron +1."]}, "run_times": {"this_property": ["r²SCAN+rVV10 single point with electric field gradients (5 atoms, 288 k-points): 8 s on 4 vCPUs (Intel Xeon).", "r²SCAN+rVV10 single point (5 atoms, 288 k-points): 5 s on 4 vCPUs (AMD EPYC).", "Together these used 52 vCPU-seconds."]}}